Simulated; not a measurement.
{"defect": "a vacancy of O", "place": "1.9 Å from the electrode's outer plane at interface 2", "stack": "monoclinic HfO₂(010) between W(110) electrodes with 5.6 more O per nm²", "series": ["A vacancy of O (3-fold in the interior), in a stack of monoclinic HfO₂(010) between W(110) electrodes with 5.6 more O per nm², by its depth", "A vacancy of O at the interface, for monoclinic HfO₂ between electrodes, by the electrode", "A vacancy of O (4-fold in the interior), in a stack of monoclinic HfO₂(010) between W(110) electrodes with 5.6 more O per nm², by its depth"], "model": "The clean cell has 255 atoms and an area of 107 Å², with sides of 10.6 and 10.2 Å. It repeats the electrode and the oxide with no vacuum, so it's a shorted capacitor with two interfaces, whose outer planes of metal are 21.5 Å apart. The electrode is 5 atomic planes of bcc W(110). It's strained by +1.9% and −1.6% in the plane, to fit the oxide, which has r²SCAN's lattice. The oxide has 6 O atoms beyond its formula for each interface. From interface 1 to 2, its planes of 8 cations have 14, 16, 16, 16, 16, 16, 16 and 14 O atoms before, between and after them. The learned potential PET-MAD annealed its faces from 2200 K, with springs that kept the electrode whole and the layers from mixing. r²SCAN took the lowest of 3 such stacks, tried 28 local disturbances on it (none of the last round lowered it by over 0.06 eV), and relaxed its atoms and period. It is one model, and a real interface has many structures.", "method": "Plane-wave PAW DFT, with waves that fade out about a cutoff of 510 eV and end at 561, a shifted 2×2×1 k-mesh and 0.2 eV of Gaussian smearing, extrapolated to none. The meta-GGA r²SCAN relaxed all the atoms. The screened hybrid HSE06, the meta-GGA LAK and the GGA PBEsol are single points on its structures. Each functional's last run had a search for lower electronic states, and a free spin unless a note says otherwise. A hybrid gives the oxide the widest gap of these, and is the least suited to the metal. The learned potential PET-MAD relaxed 8 starts at this site. r²SCAN relaxed 2 of the resulting forms. Before r²SCAN's lowest form was chosen, another learned potential relaxed 64 distortions of the best so far, and r²SCAN relaxed 3 of the new forms that it gave. The lattice is the clean stack's. Every formation energy includes r²SCAN's step to a 4×4×1 mesh, which is −0.05 eV. The oxide's band edges are its bulk's in the same functional, lined up by the potential at its inner atoms. The cell is neutral, so any charge on the defect comes from the electrodes, whose Fermi level sets it. Every value is for this cell's 9.4 × 10¹³ defects per cm², with no correction to a lone defect. Inside the oxide that density favours smaller charges, lowers a positive defect's levels and raises a negative one's. No value has vibrations or temperature.", "known_errors": "Against 10 measured barriers for electrons, in stacks with stoichiometric interfaces, HSE06 was 1.34 eV off on average (42% of their size), mostly too low. That failed our check, as it did no better between like cases than predicting no change. Against 8 measured barriers for electrons, in stacks with oxidised interfaces, HSE06 was 0.80 eV off on average (25% of their size), mostly too low. That failed our check, as it did no better between like cases than predicting no change. A defect's shift of the barrier had the measured sign in 9 of 9 cases in HSE06, as a median over sites, though 7 of those medians were under 0.1 eV. No formation energy or size of a shift was checked. Where this model's barriers differ from a real gate's, a defect inside the oxide can take another charge there, and its energy differs by about its charge times that. In r²SCAN, doubling the cell's area (at one k-point) lowered the formation energies of charged defects inside the oxide by 0.07 to 0.21 eV in HfO₂ (four cases, averaging 3.5% of their mean size) and by 0.4 to 0.5 eV in SiO₂ (three, 23%). It moved two in amorphous Al₂O₃ by −0.1 and +0.7 eV, the second of which had rebuilt the small cell's glass, and two at an interface by up to 0.06 eV. A harder search, from other random starts, agreed within 0.02 eV in 22 of 23 sampled cases, and lowered one O vacancy in a glass by 1.4 eV (23%). Both used only PET-MAD. Further starts from another learned potential lowered 5 of 50 cases by over 0.1 eV, by a median of 0.4 eV (19%) and up to 4.8, and the method says whether this case had those. No search annealed, so a lower form can still be missed, above all in a glass.", "conventions": "A formation energy exchanges atoms with O₂ molecules. Edges and peaks count from the Fermi level, and the near atoms' places from the defect, with z rising through the oxide from interface 1 to 2. The barrier runs from the Fermi level to the oxide's conduction edge. The bands' shift fades towards a far electrode because the two are shorted. The barrier's shift follows that of the bands back to the nearer interface, and a positive one raises the electrode's effective work function. A peak is one in the density of Kohn–Sham states on the oxide's atoms near the defect, between −5 and +2.8 eV, and isn't a charge transition level. An orbital of both spins that lay wholly on those atoms would count as two states. The energy of moving this site's O atom elsewhere is the vacancy's formation energy plus that of the O in its new place, in a separate cell with r²SCAN's structure, so the two don't interact. A negative scavenging energy means that the electrode's interior would take it. An O that is added at the interface often takes another's site and pushes that one along it or into the oxide, so its energy depends on this model's structure.", "the_site_in_the_clean_stack_in_r²SCAN": [{"atom": "O241", "bonds_angstrom": ["W 1.97", "Hf 2.00", "Hf 2.01"], "bader_charge": -1.27}], "formation_energy_eV": {"HSE06": 4.27, "LAK": 4.46, "r²SCAN": 4.68, "PBEsol": 4.53}, "scavenging_energies_eV": {"between the electrode's inner atoms": {"HSE06": 4.83, "LAK": 5.11, "r²SCAN": 4.85, "PBEsol": 4.44}}, "moving_its_O_to_the_nearer_interface_eV": {"HSE06": 0.61, "LAK": 0.62, "r²SCAN": 0.81, "PBEsol": 0.76}, "electron_barrier_of_the_clean_interface_eV": {"HSE06": 1.95, "LAK": 1.65, "r²SCAN": 1.51, "PBEsol": 1.22}, "shift_of_that_barrier_eV": {"HSE06": -0.11, "LAK": -0.1, "r²SCAN": -0.09, "PBEsol": -0.08}, "agreement_of_the_functionals": {"formation_energy": "the same sign in all, with a spread of 0.41 eV, or 9% of its mean size", "shift_of_the_barrier": "the same sign in all, with a spread of 0.03 eV, or 32% of its mean size"}, "relaxed_structure": {"r²SCAN": {"bonds_angstrom": {"W15": {"W14": 2.57, "W27": 2.63, "W8": 2.66, "W30": 2.67, "W3": 2.72, "W11": 2.77, "W28": 3.08, "W29": 3.11, "W10": 3.15, "W12": 3.2, "Hf232": 3.22, "Hf229": 3.56}, "Hf232": {"O237": 2.01, "O224": 2.02, "O255": 2.12, "O220": 2.15, "O242": 2.29, "O216": 2.74, "W15": 3.22}, "Hf229": {"O239": 2.03, "O243": 2.05, "O213": 2.09, "O224": 2.1, "O223": 2.13, "O218": 2.68, "W15": 3.56}}, "distances_across_the_vacancy_angstrom": {"W15–Hf232": {"now": 3.22, "clean": 3.25}, "Hf232–Hf229": {"now": 3.4, "clean": 3.31}, "W15–Hf229": {"now": 3.56, "clean": 3.59}}, "largest_move_of_a_host_atom_angstrom": {"within 5 Å": 0.28, "beyond": 0.19}, "near_atoms_angstrom": {"Hf232": [1.61, 0.88, -0.76], "Hf229": [-0.81, -1.48, -1.08], "W15": [0.27, -0.08, 2.01], "O224": [0.94, -0.64, -1.89], "O237": [0.45, 2.4, -0.14], "O243": [-2.4, -0.47, -0.26], "O239": [0.26, -2.93, -0.15], "W3": [-2.35, -0.76, 1.74], "O242": [2.95, -0.78, 0.07], "O236": [-2.22, 2.23, -0.02], "W14": [0.07, -2.64, 1.82], "W8": [0.48, 2.57, 1.88], "O213": [-1.51, -0.6, -2.84], "O216": [-0.09, 1.98, -2.6], "W11": [2.95, 0.58, 1.85], "W12": [-2.2, 1.96, 1.98], "Hf231": [-1.15, 3.21, -1.38], "O255": [3.16, 1.97, 0.2], "W10": [2.71, -2.05, 1.85], "O220": [2.55, 2.01, -2.32], "O218": [0.72, -3.08, -2.59], "O223": [-2.1, -2.92, -1.97], "W30": [-1.0, 0.93, 4.14], "W27": [1.49, -1.08, 4.1], "W29": [-1.24, -1.75, 4.15], "W28": [1.74, 1.63, 4.1]}}}, "other_minima_without_the_electronic_search": {"r²SCAN": [{"eV_higher": 0.47}]}, "electrons": {"HSE06": {"oxide_edges_nearest_the_defect_in_the_clean_stack_eV": {"valence": -3.73, "conduction": 1.95}, "those_edges_as_the_layer_of_defects_shifts_them_eV": {"valence": -3.81, "conduction": 1.87}, "peaks_that_it_adds_in_that_gap": "none found", "bader_electrons_gained_by_the_electrode": 0.85, "bader_charges": {"W15": -0.24, "Hf232": 2.53, "Hf229": 2.59}, "their_changes_from_the_clean_stack": {"W15": -0.69, "Hf232": -0.14, "Hf229": -0.17}, "spin_on_the_near_atoms_muB": 0.0, "shift_of_the_oxide's_bands_eV_by_distance_from_that_interface": {"5 Å": -0.08, "8 Å": -0.08, "11 Å": -0.07, "14 Å": -0.05, "17 Å": -0.03}}, "LAK": {"oxide_edges_nearest_the_defect_in_the_clean_stack_eV": {"valence": -3.15, "conduction": 1.65}, "those_edges_as_the_layer_of_defects_shifts_them_eV": {"valence": -3.23, "conduction": 1.58}, "peaks_that_it_adds_in_that_gap": "none found", "bader_electrons_gained_by_the_electrode": 0.88, "bader_charges": {"W15": -0.22, "Hf232": 2.53, "Hf229": 2.59}, "their_changes_from_the_clean_stack": {"W15": -0.7, "Hf232": -0.15, "Hf229": -0.17}, "spin_on_the_near_atoms_muB": 0.28, "shift_of_the_oxide's_bands_eV_by_distance_from_that_interface": {"5 Å": -0.07, "8 Å": -0.07, "11 Å": -0.06, "14 Å": -0.04, "17 Å": -0.03}}, "r²SCAN": {"oxide_edges_nearest_the_defect_in_the_clean_stack_eV": {"valence": -3.07, "conduction": 1.51}, "those_edges_as_the_layer_of_defects_shifts_them_eV": {"valence": -3.14, "conduction": 1.45}, "peaks_that_it_adds_in_that_gap": "none found", "bader_electrons_gained_by_the_electrode": 0.83, "bader_charges": {"W15": -0.23, "Hf232": 2.48, "Hf229": 2.54}, "their_changes_from_the_clean_stack": {"W15": -0.67, "Hf232": -0.15, "Hf229": -0.17}, "spin_on_the_near_atoms_muB": 0.0, "shift_of_the_oxide's_bands_eV_by_distance_from_that_interface": {"5 Å": -0.07, "8 Å": -0.07, "11 Å": -0.06, "14 Å": -0.04, "17 Å": -0.03}}, "PBEsol": {"oxide_edges_nearest_the_defect_in_the_clean_stack_eV": {"valence": -2.76, "conduction": 1.22}, "those_edges_as_the_layer_of_defects_shifts_them_eV": {"valence": -2.82, "conduction": 1.16}, "peaks_that_it_adds_in_that_gap": "none found", "bader_electrons_gained_by_the_electrode": 0.75, "bader_charges": {"W15": -0.21, "Hf232": 2.36, "Hf229": 2.42}, "their_changes_from_the_clean_stack": {"W15": -0.62, "Hf232": -0.15, "Hf229": -0.18}, "spin_on_the_near_atoms_muB": 0.0, "shift_of_the_oxide's_bands_eV_by_distance_from_that_interface": {"5 Å": -0.06, "8 Å": -0.06, "11 Å": -0.05, "14 Å": -0.04, "17 Å": -0.02}}}, "run_times": ["search of the defect's forms with the learned potential PET-MAD, 3 runs (254 to 256 atoms): 178 to 330 s each on 16 vCPUs (AMD EPYC).", "relaxation with r²SCAN, 20 runs (254 to 256 atoms): 265 to 862 s each on 16 vCPUs (AMD EPYC, Intel Xeon).", "single point with r²SCAN, 8 runs (254 to 256 atoms): 250 to 2,559 s each on 32 vCPUs (AMD EPYC, Intel Xeon).", "relaxations with a learned potential, and not DFT, 3 runs (254 to 256 atoms): 8 to 15 s each on one shared H100.", "single point with HSE06, 4 runs (254 to 256 atoms): 220 to 332 s each on one H200.", "single point with LAK, 4 runs (254 to 256 atoms): 1,233 to 3,043 s each on 32 vCPUs (AMD EPYC, Intel Xeon).", "single point with PBEsol, 4 runs (254 to 256 atoms): 559 to 1,562 s each on 32 vCPUs (AMD EPYC, Intel Xeon).", "survey of an interstitial's places with the learned potential PET-MAD, 2 runs (256 atoms): 121 to 137 s each on 16 vCPUs (AMD EPYC, Intel Xeon)."]}